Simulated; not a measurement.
{"formula": "Ca3Ga11", "space_group": "Immm", "property": "relaxed structure and formation energy", "method": {"name": "r²SCAN", "program": "dft", "known_error": "On alloys and other crystals with few anions or none in our tests, it missed measured formation enthalpies by 0.05 eV per atom and volumes by 1.5% on average. Its competing phases and elements may have used any of our builds. Put on one zero, their energies agreed within 0.13 meV per atom in nine of ten, but about one magnetic run in fifty ended in another state."}, "notes": ["A learned potential took the relaxation's first steps, and DFT finished it. No distortion of lower symmetry was looked for, except any that an order of spins or orbitals brings, so the crystal may be unstable against one.", "The hull is built from a list of measured and predicted phases of these elements, in the same method. Most of those were relaxed by a learned potential and then loosely by DFT, which in a few left the potential's cell as it was.", "The states at the Fermi level are averaged over about 0.1 eV.", "A label such as Ca1 counts that element's sites, in the structure's order.", "The formation energy is relative to fcc Ca and α-Ga.", "Our list of phases has no other structure of this formula, so none was compared."], "structure": {"cell": {"a": 4.319, "b": 9.914, "c": 12.84}, "sites": [["Ca", "2a", 0, 0, 0], ["Ca", "4i", 0, 0, 0.3161], ["Ga", "2d", 0.5, 0, 0.5], ["Ga", "4h", 0, 0.2076, 0.5], ["Ga", "8l", 0, 0.2735, 0.1493], ["Ga", "8l", 0, 0.3728, 0.34]], "relaxed_in": "r²SCAN", "before_relaxation": {"source": "a calculated one from the Alexandria database", "space_group": "Immm", "cell": {"a": 4.355, "b": 10.197, "c": 12.885}, "sites": [["Ca", "2a", 0, 0, 0], ["Ca", "4i", 0, 0, 0.3161], ["Ga", "2d", 0.5, 0, 0.5], ["Ga", "4h", 0, 0.2082, 0.5], ["Ga", "8l", 0, 0.2728, 0.1481], ["Ga", "8l", 0, 0.3743, 0.3396]]}}, "values": {"formation_energy_eV_per_atom": -0.394, "energy_above_hull_meV_per_atom": 48, "cohesive_energy_eV_per_atom": 3.07, "band_gap_eV": 0.0, "states_at_fermi_level_per_eV_per_atom": 0.33, "unenhanced_sommerfeld_coefficient_mJ_per_K2_per_mol_of_atoms": 0.79, "density_g_per_cm3": 5.36, "volume_Å3_per_atom": 19.64, "magnetic_order": "none", "dimensions_of_bonding": 3, "is_polar": false, "nearest_neighbours_Å": {"Ga–Ga": 2.52, "Ca–Ga": 3.13}, "neighbours": {"Ca1": "16 Ga (8 at 3.24, 4 at 3.32 and 4 at 3.61 Å)", "Ca2": "14 Ga at 3.13 to 3.45 Å", "Ga1": "8 Ga (4 at 2.95 and 4 at 2.98 Å) and 4 Ca at 3.20 Å [cuboctahedron]", "Ga2": "8 Ga (2 at 2.63, 4 at 2.89 and 2 at 2.98 Å) and 4 Ca (2 at 3.13 and 2 at 3.61 Å)", "Ga3": "6 Ga at 2.61 to 2.95 Å and 4 Ca (2 at 3.15, 1 at 3.32 and 1 at 3.45 Å) [2 more Ga at 3.40 Å]", "Ga4": "5 Ga at 2.52 to 2.64 Å and 4 Ca (2 at 3.20 and 2 at 3.24 Å)"}, "lowest_mixture_of_other_formulas": [{"formula": "CaGa4", "space_group": "I4/mmm", "share_of_atoms": 0.893, "formation_energy_eV_per_atom": -0.422, "structure_is_from": "the Materials Project"}, {"formula": "CaGa2", "space_group": "P6_3/mmc", "share_of_atoms": 0.107, "formation_energy_eV_per_atom": -0.601, "structure_is_from": "the Materials Project"}], "energy_above_that_mixture_meV_per_atom": 48}, "notes_on_the_results": {"notes": ["The relaxed crystal is itself among the listed phases, one from Alexandria.", "No moments survive from a start with parallel spins."]}, "run_times": {"relaxation_and_ground_state": ["The learned potential PET-MAD, first guess at the structure, which DFT may not use (14 atoms): 16 s on 4 vCPUs (Intel Xeon).", "r²SCAN single point, 2 runs (14 atoms): 13 s (135 k-points, light settings) and 18 s (40 k-points, spin-polarised) on 4 vCPUs (AMD EPYC).", "r²SCAN single point, 2 runs (14 atoms): 9 s (135 k-points, spin-polarised, light settings) and 14 s (324 k-points) on 16 vCPUs (AMD EPYC).", "r²SCAN relaxation, 2 runs (14 atoms, 5 steps): 12 s (135 k-points) and 16 s (324 k-points) on 16 vCPUs (AMD EPYC).", "r²SCAN single point with band energies (14 atoms, 160 k-points, bands at 135 k-points): 15 s on 16 vCPUs (AMD EPYC).", "Together these used 21 vCPU-minutes."]}}